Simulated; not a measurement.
{"series": "Core levels of the products of the adsorption of the methylchlorosilanes on fluorinated monoclinic HfO₂(001), with 7.6 bridging F per nm²", "what_changes": "the number of Cl", "about": "These values are gathered from the members' own records, and the series may have further members that aren't given here. A pair of members is compared in the methods that have both. The methods disagree on it if two put it in opposite orders, each by more than any stated margin, and it's otherwise too close to tell if one is within that margin. Signs are counted likewise. A percentage is null where the mean size is within the margin. Agreement between methods doesn't show that they're right.", "quantities": [{"quantity": "Si 2p3/2 binding energy from the clean face's vacuum level, in eV", "methods_and_checks": ["Plane-wave PAW DFT in VASP 6.6.1, as the difference of total energies with and without a core hole, corrected on a surface for the hole's periodic images. Each functional takes the same structure, which r²SCAN+rVV10 in our DFT code relaxed, mostly from a learned potential's proposal. Each element's binding energies are tied to one measured line, so the functionals' agreement on their size shows little, and it's their changes between members that test them. The runs have a frozen core, and on our test molecules r²SCAN's 2p shifts of Al, Si, P and S were on average 6 to 7% larger than all-electron PySCF's, by up to 0.6 eV, and some metals' were off by as large a share or more. A small shift whose initial- and final-state parts nearly cancel can be off by a larger one. A member with unlike atoms of an element gives the sort that its note names. Unless the quantity names an element, that atom can be of another element from one member to the next, as the one that binds comes first. Outside metals each face has its own zero, its vacuum level, so a change of binding energy between faces includes that of their potentials, and spectra wouldn't show it as it stands. Members can differ in their site and coverage, and their own records have the known errors."], "members": [{"member": "SiMe3Cl", "note": "2p3/2 of Si in C3H9Si, bonded to 3 C, and to O of the surface; its sort is unchecked against measurements", "r²SCAN": 106.4, "HSE06": 106.46, "PBEsol": 106.33}, {"member": "SiCl4", "note": "2p3/2 of Si in Cl3Si, bonded to 3 Cl, and to O of the surface; its sort is unchecked against measurements", "r²SCAN": 109.16, "HSE06": 109.29, "PBEsol": 108.9}], "agreement": {"margin": 0.1, "all methods": {"on_each_member's_sign": {"agree": 2, "disagree": 0}, "on_each_pair's_order": {"agree": 1, "disagree": 0}}, "HSE06 against r²SCAN": {"on_each_member's_sign": {"agree": 2, "disagree": 0}, "on_each_pair's_order": {"agree": 1, "disagree": 0}, "mean_difference": 0.095, "mean_absolute_difference_as_percent_of_the_mean_size": 0.1, "mean_absolute_difference_in_changes_between_members_as_percent_of_their_mean_size": 2.5}, "PBEsol against r²SCAN": {"on_each_member's_sign": {"agree": 2, "disagree": 0}, "on_each_pair's_order": {"agree": 1, "disagree": 0}, "mean_difference": -0.165, "mean_absolute_difference_as_percent_of_the_mean_size": 0.2, "mean_absolute_difference_in_changes_between_members_as_percent_of_their_mean_size": 6.9}}}, {"quantity": "shift of the named atom's line from the free molecule's, in eV", "methods_and_checks": ["Plane-wave PAW DFT in VASP 6.6.1, as the difference of total energies with and without a core hole, corrected on a surface for the hole's periodic images. Each functional takes the same structure, which r²SCAN+rVV10 in our DFT code relaxed, mostly from a learned potential's proposal. Each element's binding energies are tied to one measured line, so the functionals' agreement on their size shows little, and it's their changes between members that test them. The runs have a frozen core, and on our test molecules r²SCAN's 2p shifts of Al, Si, P and S were on average 6 to 7% larger than all-electron PySCF's, by up to 0.6 eV, and some metals' were off by as large a share or more. A small shift whose initial- and final-state parts nearly cancel can be off by a larger one. A member with unlike atoms of an element gives the sort that its note names. Unless the quantity names an element, that atom can be of another element from one member to the next, as the one that binds comes first. Outside metals each face has its own zero, its vacuum level, so a change of binding energy between faces includes that of their potentials, and spectra wouldn't show it as it stands. Members can differ in their site and coverage, and their own records have the known errors."], "members": [{"member": "SiMe3Cl", "note": "2p3/2 of Si in C3H9Si, bonded to 3 C, and to O of the surface; counted from free SiMe3Cl's Si bonded to 3 C and Cl; its sort is unchecked against measurements", "r²SCAN": -0.52, "HSE06": -0.49, "PBEsol": -0.56}, {"member": "SiCl4", "note": "2p3/2 of Si in Cl3Si, bonded to 3 Cl, and to O of the surface; counted from free SiCl4's Si bonded to 4 Cl; its sort is unchecked against measurements", "r²SCAN": -1.04, "HSE06": -0.99, "PBEsol": -1.08}], "agreement": {"margin": 0.1, "all methods": {"on_each_member's_sign": {"agree": 2, "disagree": 0}, "on_each_pair's_order": {"agree": 1, "disagree": 0}}, "HSE06 against r²SCAN": {"on_each_member's_sign": {"agree": 2, "disagree": 0}, "on_each_pair's_order": {"agree": 1, "disagree": 0}, "mean_difference": 0.04, "mean_absolute_difference_as_percent_of_the_mean_size": 5.1, "mean_absolute_difference_in_changes_between_members_as_percent_of_their_mean_size": 3.8}, "PBEsol against r²SCAN": {"on_each_member's_sign": {"agree": 2, "disagree": 0}, "on_each_pair's_order": {"agree": 1, "disagree": 0}, "mean_difference": -0.04, "mean_absolute_difference_as_percent_of_the_mean_size": 5.1, "mean_absolute_difference_in_changes_between_members_as_percent_of_their_mean_size": 0.0}}}, {"quantity": "Cl 2p3/2 binding energy from the clean face's vacuum level, in eV", "methods_and_checks": ["Plane-wave PAW DFT in VASP 6.6.1, as the difference of total energies with and without a core hole, corrected on a surface for the hole's periodic images. Each functional takes the same structure, which r²SCAN+rVV10 in our DFT code relaxed, mostly from a learned potential's proposal. Each element's binding energies are tied to one measured line, so the functionals' agreement on their size shows little, and it's their changes between members that test them. The runs have a frozen core, and on our test molecules r²SCAN's 2p shifts of Al, Si, P and S were on average 6 to 7% larger than all-electron PySCF's, by up to 0.6 eV, and some metals' were off by as large a share or more. A small shift whose initial- and final-state parts nearly cancel can be off by a larger one. A member with unlike atoms of an element gives the sort that its note names. Unless the quantity names an element, that atom can be of another element from one member to the next, as the one that binds comes first. Outside metals each face has its own zero, its vacuum level, so a change of binding energy between faces includes that of their potentials, and spectra wouldn't show it as it stands. Members can differ in their site and coverage, and their own records have the known errors."], "members": [{"member": "SiMe3Cl", "note": "2p3/2 of Cl, bonded to Hf of the surface; its sort is unchecked against measurements", "r²SCAN": 203.62, "HSE06": 203.64, "PBEsol": 203.66}, {"member": "SiCl4", "note": "2p3/2 of Cl, bonded to Hf of the surface; its sort is unchecked against measurements", "r²SCAN": 203.65, "HSE06": 203.68, "PBEsol": 203.69}], "agreement": {"margin": 0.1, "all methods": {"on_each_member's_sign": {"agree": 2, "disagree": 0}, "on_each_pair's_order": {"agree": 0, "disagree": 0, "too_close_to_tell": 1}}, "HSE06 against r²SCAN": {"on_each_member's_sign": {"agree": 2, "disagree": 0}, "on_each_pair's_order": {"agree": 0, "disagree": 0, "too_close_to_tell": 1}, "mean_difference": 0.025, "mean_absolute_difference_as_percent_of_the_mean_size": 0.0, "mean_absolute_difference_in_changes_between_members_as_percent_of_their_mean_size": null}, "PBEsol against r²SCAN": {"on_each_member's_sign": {"agree": 2, "disagree": 0}, "on_each_pair's_order": {"agree": 0, "disagree": 0, "too_close_to_tell": 1}, "mean_difference": 0.04, "mean_absolute_difference_as_percent_of_the_mean_size": 0.0, "mean_absolute_difference_in_changes_between_members_as_percent_of_their_mean_size": null}}}, {"quantity": "shift from the substrate's own line, of a surface atom that the species has changed, in eV", "methods_and_checks": ["Plane-wave PAW DFT in VASP 6.6.1, as the difference of total energies with and without a core hole, corrected on a surface for the hole's periodic images. Each functional takes the same structure, which r²SCAN+rVV10 in our DFT code relaxed, mostly from a learned potential's proposal. Each element's binding energies are tied to one measured line, so the functionals' agreement on their size shows little, and it's their changes between members that test them. The runs have a frozen core, and on our test molecules r²SCAN's 2p shifts of Al, Si, P and S were on average 6 to 7% larger than all-electron PySCF's, by up to 0.6 eV, and some metals' were off by as large a share or more. A small shift whose initial- and final-state parts nearly cancel can be off by a larger one. A member with unlike atoms of an element gives the sort that its note names. Unless the quantity names an element, that atom can be of another element from one member to the next, as the one that binds comes first. Outside metals each face has its own zero, its vacuum level, so a change of binding energy between faces includes that of their potentials, and spectra wouldn't show it as it stands. Members can differ in their site and coverage, and their own records have the known errors."], "members": [{"member": "SiMe3Cl", "note": "4f7/2 of surface Hf bonded to 4 O and 2 F, and to Cl of the species; its sort is unchecked against measurements", "r²SCAN": 0.5, "HSE06": 0.54, "PBEsol": 0.45}, {"member": "SiCl4", "note": "4f7/2 of surface Hf bonded to 4 O and 2 F, and to Cl of the species; the mean of 1 at 0.10 and 1 at 0.62 in r²SCAN; its sort is unchecked against measurements", "r²SCAN": 0.36, "HSE06": 0.39, "PBEsol": 0.34}], "agreement": {"margin": 0.1, "all methods": {"on_each_member's_sign": {"agree": 2, "disagree": 0}, "on_each_pair's_order": {"agree": 1, "disagree": 0}}, "HSE06 against r²SCAN": {"on_each_member's_sign": {"agree": 2, "disagree": 0}, "on_each_pair's_order": {"agree": 1, "disagree": 0}, "mean_difference": 0.035, "mean_absolute_difference_as_percent_of_the_mean_size": 8.1, "mean_absolute_difference_in_changes_between_members_as_percent_of_their_mean_size": 7.1}, "PBEsol against r²SCAN": {"on_each_member's_sign": {"agree": 2, "disagree": 0}, "on_each_pair's_order": {"agree": 1, "disagree": 0}, "mean_difference": -0.035, "mean_absolute_difference_as_percent_of_the_mean_size": 8.1, "mean_absolute_difference_in_changes_between_members_as_percent_of_their_mean_size": 21.4}}}]}